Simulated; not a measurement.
{"formula": "ScZn2", "space_group": "P6_3/mmc", "property": "surface energy and work function", "of": {"face": "(1 0 -1 1)", "terminations": ["Sc, with 2 Zn at 0.59 Å beneath it as cut", "ScZn, with Zn at 0.39 Å beneath it as cut"]}, "method": {"name": "r²SCAN on a slab", "program": "dft", "known_error": "In our r²SCAN tests, work functions were 0.2 eV too low on average and up to 0.7 (37 faces of 16 crystals), and five elements' mean surface energies within 21% of measurement; compounds' are untested."}, "notes": ["The surface stress is rough: in our test on one face of a metal, it went from 0.8 to 1.9 N/m with the mesh and the thickness.", "The slab's two sides differ, so its energy and stress are their means, and any pair of numbers is in the order of the terminations.", "The slab is bare and stoichiometric. A learned potential (PET-OMat) chose its cut and starting positions, from which r²SCAN relaxed it, with its middle held. A reconstruction may have been missed, and no other thickness was tried.", "The remaining notes are on the crystal's structure and ground state.", "A real form can lie above another if it is made at high pressure or temperature. DFT can also misrank two forms, as r²SCAN puts rutile above anatase, and hcp Co above bcc."], "structure": {"cell": {"a": 5.217, "c": 8.409}, "sites": [["Sc", "4f", "1/3", "2/3", 0.0617], ["Zn", "2a", 0, 0, 0], ["Zn", "6h", 0.8291, 0.6582, 0.25]], "relaxed_in": "r²SCAN", "starting_structure": "a calculated one from the Materials Project", "slab": {"atoms": 36, "thickness_A": 11.9, "surface_cell": {"a": 5.22, "b": 9.9, "gamma": 74.7}}}, "values": {"mean_surface_energy_J_per_m2": 1.5, "work_function_eV": [3.78, 3.82], "mean_tensile_surface_stress_averaged_over_directions_N_per_m": 1.1, "outer_atoms_move_out_from_slab_middle_A": [{"Sc": -0.17}, {"Zn": -0.1, "Sc": -0.15}]}, "ground_state": {"method": "r²SCAN", "program": "dft", "energy_above_hull_meV_per_atom": 18, "magnetic_order": "none"}, "notes_on_the_results": {"notes": ["The cut breaks 38.2 Sc–Zn (3.00 to 3.06 Å), 14.1 Zn–Zn (2.54 to 2.68 Å) and 6.0 Sc–Sc (3.17 to 3.19 Å) bonds per nm², for the two new faces together.", "Another cut of this face gives 1.51 J/m², as the mean of its two sides.", "Another cut of this face gives 1.53 J/m².", "The remaining notes are on the crystal's structure and ground state.", "The crystal lies 18 meV per atom above another structure of this formula, one built by analogy with a form of LuZn₂, in space group P6/mmm."]}, "run_times": {"this_property": ["The learned potential PET-OMat, first guess at the structure, which DFT may not use (12 atoms): 15 s on 4 vCPUs (AMD EPYC).", "The learned potential PET-OMat, screening and relaxations of candidate slabs, 3 runs (at most 112 atoms): from 73 s (1 face) to 2.7 min (12 faces) on 16 vCPUs (AMD EPYC), summing to 5.7 min.", "r²SCAN relaxation in a fixed cell, 6 runs (cell with vacuum): from 37 s (24 atoms, 49 k-points, 5 steps) to 3.5 min (72 atoms, 16 k-points, 4 steps) on 16 vCPUs (AMD EPYC), summing to 11 min.", "r²SCAN single point, 10 runs: from 26 s (12 atoms, 1,155 k-points) to 5.3 min (72 atoms, 36 k-points, cell with vacuum) on 16 vCPUs (AMD EPYC), summing to 18 min.", "r²SCAN single point (12 atoms, 968 k-points): 30 s on 4 vCPUs (AMD EPYC).", "Together these used 9.2 vCPU-hours.", "These runs were for 6 cuts of its faces together."]}}